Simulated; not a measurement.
{"formula": "YbIr2", "space_group": "Fd-3m", "property": "magnetic moments under pressure", "method": {"name": "r²SCAN, from cells of slightly less and more volume with the shape and atoms relaxed, at 0 K", "program": "dft", "known_error": "In our tests of r²SCAN on three strongly magnetic metals, the net moment's fall with pressure was within 12% of the measured one in two of them, but three times too small in YFe₂, and in 29 crystals whose d ln m/d ln V was 1 or more, another meta-GGA found no magnetic order in half, and typically differed by a factor of two in the rest."}, "notes": ["The values leave out spin–orbit coupling.", "The remaining notes are on the crystal's structure and ground state.", "r²SCAN binds trivalent Yb too weakly, by about 0.6 eV for each Yb atom beyond its usual error, and divalent YbCl₂ by 0.4, in our tests against measurement. It also puts Yb's filled 4f levels too high, which narrows the gap of a compound of divalent Yb or closes it."], "caution": "The crystal's structure or ground state is in some doubt; see the notes after the results.", "values": {"log_moment_slope_with_log_volume": null, "hydrostatic_bulk_modulus_GPa": null}, "structure": {"origin_choice": 2, "cell": {"a": 7.498}, "sites": [["Yb", "8a", 0.125, 0.125, 0.125], ["Ir", "16d", 0.5, 0.5, 0.5]], "relaxed_in": "r²SCAN", "starting_structure": "a measured one from the Crystallography Open Database"}, "ground_state": {"method": "r²SCAN", "program": "dft", "energy_above_hull_meV_per_atom": 0, "magnetic_order": "antiferromagnetic"}, "notes_on_the_results": {"notes": ["Under pressure the energy jumps in a strained cell, as it does where the electrons end in another state, so the numbers that follow may be far off, and don't count as results. With 2% less and more volume (steps of 0.02 in ln V), and the shape and atoms relaxed, in the same magnetic order, the pressure changes by +4.28 and −4.02 GPa, which is a bulk modulus of 208 GPa. The integral of the spin density's size, which is 0.15 μB per atom, changes by −0.12% when squeezed and by −16.34% when stretched. Those make no single slope, as where the spin state changes. The squeezed side alone gives a d ln m/d ln V of 0.06 and the stretched side −8.17, and neither counts as a result.", "The remaining notes are on the crystal's structure and ground state.", "DFT often gives a metal weak moments that the real one lacks, so this one's may not be real.", "Spin–orbit coupling takes the ground state's density of states at the Fermi level from 1.95 to 2.89 per eV per atom. So large a change may come from a sharp peak, and is then unreliable.", "Spin–orbit coupling takes the ground state's largest spin moment from 0.43 to 0.23 μB."]}, "run_times": {"this_property": ["r²SCAN relaxation in a fixed cell, 7 runs (12 atoms, 500 k-points, spin-polarised): from 1.9 min (3 steps) to 2.4 min (4 steps) on 16 vCPUs (AMD EPYC), summing to 15 min."]}}